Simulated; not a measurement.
{"formula": "NaYCl4", "space_group": "P2/c", "property": "relaxed structure and formation energy", "method": {"name": "r²SCAN+rVV10", "program": "dft"}, "notes": ["A learned potential took the relaxation's first steps, and DFT finished it. No distortion of lower symmetry was looked for, except any that an order of spins or orbitals brings, so the crystal may be unstable against one.", "The hull is built from a list of measured and predicted phases of these elements, in the same method. Most of those were relaxed by a learned potential and then loosely by DFT, which in a few left the potential's cell as it was.", "In our tests the cohesive energies of 22 transition metals missed by 0.4 eV per atom on average, and a compound carries its elements' errors in proportion.", "A label such as Cl1 counts that element's sites, in the structure's order.", "The formation energy is relative to bcc Na, hcp Y (ferromagnetic in r²SCAN+rVV10, unlike the real metal; the moments lower that metal by about 40 meV per Y atom) and Cl₂ molecules.", "The gap of a halide in r²SCAN+rVV10 is typically 25 to 35% too narrow, by our tests."], "values": {"formation_energy_eV_per_atom": -2.511, "energy_above_hull_meV_per_atom": 9, "cohesive_energy_eV_per_atom": 4.3, "band_gap_eV": 5.13, "gap_is_direct": false, "least_direct_gap_eV": 5.22, "density_g_per_cm3": 2.64, "volume_Å3_per_atom": 26.64, "magnetic_order": "none", "dimensions_of_bonding": 3, "is_polar": false, "nearest_neighbours_Å": {"Y–Cl": 2.55, "Na–Cl": 2.72}, "neighbours": {"Na": "6 Cl (2 at 2.72, 2 at 2.76 and 2 at 2.82 Å) [NaCl₆ octahedron, angles 86 to 95°]", "Y": "6 Cl (2 at 2.55, 2 at 2.67 and 2 at 2.74 Å) [YCl₆ octahedron, angles 80 to 97°]", "Cl1": "1 Y at 2.55 Å and 2 Na at 2.72 and 2.76 Å", "Cl2": "2 Y at 2.67 and 2.74 Å and 1 Na at 2.82 Å"}, "lowest_mixture_of_other_formulas": [{"formula": "Na2YCl5", "space_group": "Pnma", "share_of_atoms": 0.667, "formation_energy_eV_per_atom": -2.427, "structure_is_by_analogy": true}, {"formula": "YCl3", "space_group": "Cmcm", "share_of_atoms": 0.333, "formation_energy_eV_per_atom": -2.705, "structure_is_from": "our own calculations"}], "energy_above_that_mixture_meV_per_atom": 8}, "structure": {"cell": {"a": 6.253, "b": 7.593, "c": 6.736, "beta": 91.2}, "sites": [["Na", "2e", 0, 0.145, 0.25], ["Y", "2f", 0.5, 0.6595, 0.25], ["Cl", "4g", 0.2457, 0.1182, 0.5871], ["Cl", "4g", 0.2678, 0.3959, 0.0716]], "relaxed_in": "r²SCAN+rVV10", "before_relaxation": {"source": "a guess, made by putting other elements into another crystal's structure, and relaxing or resizing it with learned potentials", "space_group": "P2/c", "cell": {"a": 6.384, "b": 7.662, "c": 6.78, "beta": 92.29}, "sites": [["Na", "2e", 0, 0.1412, 0.25], ["Y", "2f", 0.5, 0.6591, 0.25], ["Cl", "4g", 0.245, 0.121, 0.589], ["Cl", "4g", 0.2732, 0.3946, 0.0687]]}}, "notes_on_the_results": {"notes": ["Through its 6 Cl, Na shares edges with 2 Na, and corners with 8 Y. Through its 6 Cl, Y shares edges with 2 Y, and corners with 8 Na.", "The crystal lies 9 meV per atom above another structure of this formula, one from the Materials Project in space group P-1. That structure has a formation energy of −2.521 eV per atom and 24.4 Å³ per atom, and is listed with 12 atoms in its primitive cell. On its own mesh of k-points, that structure's gap is 4.9 eV in r²SCAN+rVV10.", "The YCl₃ in the mixture lies 29 meV per atom below a measured form, which is in space group C2/m (COD 1528118).", "The relaxed crystal is itself among the listed phases, one built by analogy with a form of NaErCl₄.", "No moments survive from a start with parallel spins.", "The band gap is indirect, from the zone-boundary point k = (0, 0.5, 0) to a point near k = (0.05, 0, 0.44). The least direct gap lies at a point near k = (0.07, 0.04, 0.39). Here k is in the reciprocal axes of the conventional cell."], "on_the_method": {"known_error": "On compounds with a large volume per atom in our tests, it missed measured formation enthalpies by 0.06 eV per atom and volumes by 1.7% on average. Its competing phases and elements may have used any of our builds. Put on one zero, their energies agreed within 0.13 meV per atom in nine of ten, but about one magnetic run in fifty ended in another state."}}, "run_times": {"relaxation_and_ground_state": ["The learned potential PET-MAD, first guess at the structure, which DFT may not use (12 atoms): 16 s on 4 vCPUs (AMD EPYC).", "r²SCAN+rVV10 single point (12 atoms, 36 k-points, spin-polarised): 33 s on 4 vCPUs (Intel Xeon).", "r²SCAN+rVV10 single point (12 atoms, 120 k-points): 8 s on 16 vCPUs (Intel Xeon).", "r²SCAN+rVV10 relaxation (12 atoms, 36 k-points, 6 steps): 9 s on 16 vCPUs (Intel Xeon).", "r²SCAN+rVV10 single point with band energies (12 atoms, 36 k-points, bands at 74 k-points): 11 s on 16 vCPUs (Intel Xeon).", "r²SCAN+rVV10 single point with band energies, 2 runs (12 atoms, 36 k-points, bands at 25 k-points): 10 to 22 s each on 4 vCPUs (Intel Xeon).", "Together these used 13 vCPU-minutes."]}}